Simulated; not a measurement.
{"formula": "WMo3S8", "space_group": "P-6m2", "property": "shifts of the vibrations at Γ with pressure", "method": {"name": "harmonic modes at Γ, from force constants by displacements in r²SCAN+rVV10, in cells with 2% less and more volume, with the shape and atoms relaxed", "program": "The DFT code, with our own scripts for the modes and their slopes", "known_error": "In our tests on 14 insulators without moments, half of 62 measured slopes, all under 10 cm⁻¹ per GPa, were met within 0.4, and nine in ten within 1.1."}, "notes": ["A Grüneisen parameter is −d ln ν/d ln V, and a slope is that times the frequency over the bulk modulus, both at zero pressure and 0 K.", "Under 50 cm⁻¹ neither a Grüneisen parameter nor a slope counts as a value, since a small error in the forces can change them much.", "In our tests, two codes' Grüneisen parameters differed by up to 0.15 for lines above 170 cm⁻¹, and mostly by up to 0.4 for those from 90 to 150, and none under 90 was compared. For a line near 90 cm⁻¹ that pressure softens fast, they were −5.9 and −4.4.", "Polar modes are taken at their transverse frequencies.", "The values leave out spin–orbit coupling."], "caution": "Some of these results are doubtful; see the notes after them.", "structure": {"cell": {"a": 3.172, "c": 24.897}, "sites": [["W", "1a", 0, 0, 0], ["Mo", "1b", 0, 0, 0.5], ["Mo", "2h", "1/3", "2/3", 0.2503], ["S", "2g", 0, 0, 0.1878], ["S", "2g", 0, 0, 0.3128], ["S", "2h", "1/3", "2/3", 0.0627], ["S", "2h", "1/3", "2/3", 0.4375]], "relaxed_in": "r²SCAN+rVV10", "starting_structure": "a calculated one from the Alexandria database"}, "values": {"highest_mode_slope_cm-1_per_GPa": 3.0, "highest_mode_gruneisen_parameter": 0.26, "least_gruneisen_parameter_of_modes_from_50_cm-1": 0.17, "modes": [{"frequency_cm-1": 19, "symmetry": "E′", "allowed_in": "Raman and infrared", "gruneisen_parameter": null, "slope_cm-1_per_GPa": null, "kinetic_energy_and_motion": "W 40%, S 32%, Mo 28%"}, {"frequency_cm-1": 22, "symmetry": "E″", "allowed_in": "Raman", "gruneisen_parameter": null, "slope_cm-1_per_GPa": null, "kinetic_energy_and_motion": "Mo 60%, S 40%"}, {"frequency_cm-1": 30, "symmetry": "E′", "allowed_in": "Raman and infrared", "gruneisen_parameter": null, "slope_cm-1_per_GPa": null, "kinetic_energy_and_motion": "Mo 53%, S 38%"}, {"frequency_cm-1": 34, "symmetry": "A2″", "allowed_in": "infrared", "gruneisen_parameter": null, "slope_cm-1_per_GPa": null, "kinetic_energy_and_motion": "W 41%, S 32%, Mo 28%"}, {"frequency_cm-1": 38, "symmetry": "A1′", "allowed_in": "Raman", "gruneisen_parameter": null, "slope_cm-1_per_GPa": null, "kinetic_energy_and_motion": "Mo 60%, S 40%"}, {"frequency_cm-1": 52, "symmetry": "A2″", "allowed_in": "infrared", "gruneisen_parameter": 8.4, "slope_cm-1_per_GPa": 10.7, "kinetic_energy_and_motion": "Mo 54%, S 37%"}, {"frequency_cm-1": 285, "symmetry": "E″", "allowed_in": "Raman", "gruneisen_parameter": 0.22, "slope_cm-1_per_GPa": 1.5, "kinetic_energy_and_motion": "S 100%"}, {"frequency_cm-1": 286, "symmetry": "E′", "allowed_in": "Raman and infrared", "gruneisen_parameter": 0.26, "slope_cm-1_per_GPa": 1.8, "kinetic_energy_and_motion": "S 100%"}, {"frequency_cm-1": 287, "symmetry": "E″", "allowed_in": "Raman", "gruneisen_parameter": 0.29, "slope_cm-1_per_GPa": 2.0, "kinetic_energy_and_motion": "S 100%"}, {"frequency_cm-1": 297, "symmetry": "E″", "allowed_in": "Raman", "gruneisen_parameter": 0.24, "slope_cm-1_per_GPa": 1.7, "kinetic_energy_and_motion": "S 100%; stretches W–S"}, {"frequency_cm-1": 355, "symmetry": "E′", "allowed_in": "Raman and infrared", "gruneisen_parameter": 0.2, "slope_cm-1_per_GPa": 1.7, "kinetic_energy_and_motion": "S 74%, W 26%; stretches W–S"}, {"frequency_cm-1": 384, "symmetry": "E′", "allowed_in": "Raman and infrared", "gruneisen_parameter": 0.21, "slope_cm-1_per_GPa": 1.9, "kinetic_energy_and_motion": "S 60%, Mo 40%; stretches Mo–S"}, {"frequency_cm-1": 384, "symmetry": "E″", "allowed_in": "Raman", "gruneisen_parameter": 0.21, "slope_cm-1_per_GPa": 1.9, "kinetic_energy_and_motion": "S 60%, Mo 40%; stretches Mo–S"}, {"frequency_cm-1": 384, "symmetry": "E′", "allowed_in": "Raman and infrared", "gruneisen_parameter": 0.21, "slope_cm-1_per_GPa": 1.9, "kinetic_energy_and_motion": "S 60%, Mo 40%; stretches Mo–S"}, {"frequency_cm-1": 410, "symmetry": "A1′", "allowed_in": "Raman", "gruneisen_parameter": 0.17, "slope_cm-1_per_GPa": 1.7, "kinetic_energy_and_motion": "S 100%; stretches Mo–S"}, {"frequency_cm-1": 413, "symmetry": "A2″", "allowed_in": "infrared", "gruneisen_parameter": 0.26, "slope_cm-1_per_GPa": 2.7, "kinetic_energy_and_motion": "S 100%; stretches Mo–S"}, {"frequency_cm-1": 415, "symmetry": "A1′", "allowed_in": "Raman", "gruneisen_parameter": 0.34, "slope_cm-1_per_GPa": 3.4, "kinetic_energy_and_motion": "S 100%; stretches Mo–S"}, {"frequency_cm-1": 424, "symmetry": "A1′", "allowed_in": "Raman", "gruneisen_parameter": 0.29, "slope_cm-1_per_GPa": 3.0, "kinetic_energy_and_motion": "S 100%; stretches W–S"}, {"frequency_cm-1": 440, "symmetry": "A2″", "allowed_in": "infrared", "gruneisen_parameter": 0.25, "slope_cm-1_per_GPa": 2.7, "kinetic_energy_and_motion": "S 75%, W 25%; stretches W–S"}, {"frequency_cm-1": 471, "symmetry": "A2″", "allowed_in": "infrared", "gruneisen_parameter": 0.18, "slope_cm-1_per_GPa": 2.1, "kinetic_energy_and_motion": "S 60%, Mo 40%; stretches Mo–S"}, {"frequency_cm-1": 472, "symmetry": "A1′", "allowed_in": "Raman", "gruneisen_parameter": 0.23, "slope_cm-1_per_GPa": 2.6, "kinetic_energy_and_motion": "S 61%, Mo 39%; stretches Mo–S"}, {"frequency_cm-1": 473, "symmetry": "A2″", "allowed_in": "infrared", "gruneisen_parameter": 0.26, "slope_cm-1_per_GPa": 3.0, "kinetic_energy_and_motion": "S 61%, Mo 39%; stretches Mo–S"}], "bulk_modulus_GPa": 41, "percent_change_of_axes_for_1_percent_of_volume": {"a": 0.1, "c": 0.8}}, "ground_state": {"method": "r²SCAN+rVV10", "program": "dft", "energy_above_hull_meV_per_atom": 0, "magnetic_order": "none"}, "notes_on_the_results": {"notes": ["The lowest frequency is too near zero to tell whether the crystal would distort, since for such a vibration a real one under 20 cm⁻¹ can't be told from an imaginary one.", "In its harmonic spectrum, by frozen waves, a mode at Γ or on the zone's boundary is too soft, beside the calculation's noise, to be sure of its frequency or that it's real.", "The remaining notes are on the crystal's structure and ground state.", "The crystal's relaxation began in space group P3m1 with 12 atoms in the primitive cell, and ended within 0.03 Å of the higher symmetry of space group P-6m2.", "At its size, the gap in r²SCAN+rVV10 is typically 20 to 40% too narrow, by our tests, and can be under half the real one."]}, "run_times": {"this_property": ["r²SCAN+rVV10 relaxation in a fixed cell, 5 runs (12 atoms, 288 k-points): from 9 s (1 step) to 27 s (4 steps) on 16 vCPUs, summing to 74 s.", "r²SCAN+rVV10 finite-difference Γ-point phonons with their ground state, 3 runs (12 atoms, 162 k-points): 73 to 88 s each on 16 vCPUs (AMD EPYC), summing to 4.0 min.", "Together these used 83 vCPU-minutes."]}}